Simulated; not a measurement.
{"formula": "CaGa2VO6", "space_group": "C2/c", "property": "band gap", "method": {"name": "HSE06, without phonons or spin–orbit coupling", "program": "dft", "known_error": "In our tests on seven magnetic oxides of Ti or V, HSE06's gap was 0.9 to 2.2 eV wider than the measured one."}, "notes": ["Whether the gap is direct is judged in the zone of the magnetic cell, which is twice as large as the crystal's primitive cell and folds its bands.", "Excitations within a partly filled d shell can absorb light far below this gap.", "The remaining notes are on the crystal's structure and ground state.", "r²SCAN+U can choose the wrong magnetic order, or give one to a crystal that really has none.", "A U can give moments to a compound with one d electron that really has none, as it does the metal SrVO₃, and VO₂, whose ions really pair."], "caution": "The crystal's structure or ground state is in some doubt; see the notes after the results.", "values": {"band_gap_eV": 3.29, "gap_type": "direct", "least_direct_gap_eV": 3.29, "sizes_of_the_largest_moments_within_atomic_spheres_μB": {"V": 0.74}}, "structure": {"cell": {"a": 8.958, "b": 10.802, "c": 5.975, "beta": 115.71}, "sites": [["Ca", "4e", 0, 0.1016, 0.25], ["Ga", "8f", 0.1342, 0.4226, 0.1726], ["V", "4e", 0, 0.8031, 0.25], ["O", "8f", 0.1016, 0.2571, 0.0553], ["O", "8f", 0.1206, 0.4402, 0.4748], ["O", "8f", 0.1272, 0.0826, 0.6885]], "relaxed_in": "r²SCAN+U (U = 1 eV on V)", "starting_structure": "a calculated one from the Alexandria database"}, "ground_state": {"method": "r²SCAN+U", "program": "dft", "energy_above_hull_meV_per_atom": 89, "band_gap_eV": 1.65, "magnetic_order": "antiferromagnetic", "kind_of_order_is_decided_in_this_method": false}, "notes_on_the_results": {"notes": ["The remaining notes are on the crystal's structure and ground state.", "The magnetic order is undecided, since the lowest states are too close to rank with confidence.", "The gap depends on the order: in r²SCAN+U and on the same k-points, another state, with a net moment of 1.0 μB per formula unit, has a gap that is 0.16 eV narrower."]}, "run_times": {"this_property": ["HSE06 single point with band energies (40 atoms, 20 k-points, bands at 6 k-points, spin-polarised): 95 s on 32 vCPUs (Intel Xeon)."]}}